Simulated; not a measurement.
{"formula": "RbLaO2", "space_group": "R-3m", "property": "spin–orbit splittings at the band edges", "method": {"name": "r²SCAN with spin–orbit coupling", "program": "dft", "known_error": "In our tests on 11 semiconductors with no atom heavier than tellurium, r²SCAN's split-off energies were typically 5% under the measured ones (in Carrier and Wei, arXiv:cond-mat/0403409), while its gaps are usually too narrow, and its spin splittings have had only one test against measurement (Sakano et al., arXiv:1205.3005)."}, "notes": ["The bands, and so the gap, were made self-consistent with spin–orbit coupling, with no atom moved.", "The crystal has an inversion, which with time reversal keeps every level twofold, so no band's spins are split.", "Coordinates of k are in the reciprocal axes of the conventional cell.", "The remaining notes are on the crystal's structure and ground state.", "The gap in r²SCAN is typically 20 to 30% too narrow, by our tests."], "structure": {"cell": {"a": 3.738, "c": 19.607}, "sites": [["Rb", "3a", 0, 0, 0], ["La", "3b", 0, 0, 0.5], ["O", "6c", 0, 0, 0.2275]], "relaxed_in": "r²SCAN", "starting_structure": "a measured one from the Crystallography Open Database"}, "values": {"r²SCAN_gap_without_the_coupling_eV": 3.87, "r²SCAN_gap_with_the_coupling_eV": 3.79, "valence_top_at": "zone-boundary point k = (0, 0.5, 1)", "conduction_bottom_at": "zone-boundary point k = (0, 0.5, 1)", "valence_spin_splitting_meV": 0, "valence_spin_splitting_coefficient_α_eV_Å": 0, "conduction_spin_splitting_meV": 0, "conduction_spin_splitting_coefficient_α_eV_Å": 0}, "ground_state": {"method": "r²SCAN", "program": "dft", "energy_above_hull_meV_per_atom": 0, "magnetic_order": "none"}, "notes_on_the_results": {"notes": ["Without the coupling, the valence edge at the zone-boundary point k = (0, 0.5, 1) has three levels within 245 meV. With it, the second pair of levels there lies 150 meV lower than the first, and the third 372 meV lower. The closest fit to one threefold level has a split-off energy of 221 meV. That doesn't count as a value, since the fit misses one of the levels by 30 meV.", "Without the coupling, the conduction edge isn't a threefold level that lies clear of the other bands, so it gets no split-off energy."]}, "run_times": {"this_property": ["r²SCAN+SOC single point with band energies (4 atoms, 108 k-points, with a search for the band edges over many further k-points): 8 s on 4 vCPUs (AMD EPYC)."]}}